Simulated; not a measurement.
{"material": "A free film of tetragonal (P4₂/nmc) ZrO2 with (100) faces, 8 layers of cations thick, at +1.5% biaxial strain, bare", "series": ["A free film of tetragonal (P4₂/nmc) ZrO2 with (100) faces, 8 layers of cations thick, bare. What changes is the strain.", "A free film of a compound in the phase tetragonal (P4₂/nmc) with (100) faces, 8 layers of cations thick, at +1.5% biaxial strain, bare. What changes is the compound.", "A free film of ZrO2 with faces that come from the fluorite cube's {110}, 8 layers of cations thick, at +1.5% biaxial strain, bare. What changes is the phase and its face."], "method": "Plane-wave PAW DFT in VASP 6.6.1, with static nuclei and a 600 eV cutoff, on a neutral periodic film of Zr16O32 with 14 Å of vacuum and a dipole correction. It was cut from the crystal's r²SCAN+rVV10 structure (indexed on a cell of 3.595, 3.595 and 5.204 Å at 90.0°, 90.0° and 90.0°), with a face of 5.282 × 7.297 Å at 90.0°. Energies are on a 2×1 k-mesh that is shifted off Γ. Levels are on a 2×2 one with Γ, which can miss a band's edge, and so are HSE06's energies, as differences from r²SCAN+rVV10's. One-shot HSE06 is HSE06's energy and levels on r²SCAN+rVV10's orbitals, without self-consistency. There is no vibrational energy, substrate or electrode. The learned potential PET-MAD, with an electrostatic term of ours, relaxed 228 arrangements of a face on 1 cut between the layers of cations, with the inside held, and then 34 whole films. It also relaxed 10 starts made from the forms that like films take at another thickness or strain, in a smaller cell or in a like compound. With steps from PET-MAD, r²SCAN+rVV10 relaxed 8 structures, and this is the lowest that keeps the phase. The others ended +0.01, +0.04, +0.04, -0.34, -1.73, -1.73 and -1.73 eV from it. One that only DFT keeps may have little or no barrier against leaving its phase. No larger cell was searched, and no other phase unless this film or a like one fell into it. Every atom was free, with no symmetry. The other functionals' values are single points on that structure and on its crystal's. By our own marks, a film keeps its phase if at most a twentieth of its middle layers' bonds break, as few are new, and as vectors they lie within 0.3 Å of the crystal's on average, and keep 40% of the differences between their lengths. A bond that moves by over 1.2 Å counts as broken.", "known_errors": ["r²SCAN+rVV10's bare surface energies, as means over Wulff shapes, against 17 measured on oxides, nearly all by calorimetry on powders: 28% off on average (our mark is 25%), and 7 are too large in size; the changes between them are 79% off (mark 50%), and 37 of 49 go the right way. This missed our marks. The measurements disagree too: monoclinic ZrO2 has 3.45 J/m² by its heat of solution (Radha et al., 2009), and 1.93 by that of adsorbing water (Drazin and Castro, 2015).", "r²SCAN+rVV10's shifts of the outer atoms, against 18 from diffraction on TiO2, Al2O3, MgO and ZnO: 64% off on average (our mark is 40%), and 12 are too large in size; 16 of 18 have the right sign. This missed our marks.", "The crystals' ionisation energies in HSE06, one-shot or self-consistent, against 9 from photoemission on oxides and GaN: 7% off on average (our mark is 10%), and 3 are too large in size; the changes between them are 71% off (mark 50%), and 24 of 27 go the right way. This missed our marks.", "A search with twice the effort, from another seed, found a lower form, by over 0.02 J/m², in 0 of 40 bare films that keep their phase. The largest gain was 0.00 J/m², or 0% of their mean surface energy.", "The records give the forms so found, but a film with no such start may have missed as much.", "In PBEsol, Quantum ESPRESSO's energies for each area differ from VASP's by 1.1% on average, in 82 of our bare films.", "On average over the 319 of our bare ZrO2 films that had both, one-shot HSE06 differs from self-consistent HSE06 by 0.2% in the energy for each area, +0.05 eV (+0.6%) in the ionisation energy and +0.12 eV (+2.4%) in the gap."], "doubts": ["Some of these results are doubtful; see the notes after them."], "thickness_at_the_crystal's_density_nm": 1.42, "r²SCAN+rVV10_phase": "Of the 96 bonds that its middle has as cut, it has broken 2, and it has made 0 new. As vectors they lie 0.26 Å from the crystal's, and have 79% of the differences between their lengths. The coordination there is 6.5. So it keeps its phase. It is only metastable, as another film that was found lies 1.73 eV a cell (108 meV per cation) lower in r²SCAN+rVV10, at the same lattice. Of the 96 bonds that that one's middle has as cut, it has broken 12, and it has made 0 new. As vectors they lie 0.43 Å from the crystal's, and have 111% of the differences between their lengths. The coordination there is 6.2. So it has left its phase, as it was cut. Of the compound's crystals that we calculated, each turned and strained to fit, the nearest to its middle is tetragonal (P4₂/nmc), with the atoms a root-mean-square 0.24 Å off, and the next is cubic P-43m (the rhombohedral R3m phase before any strain), at 0.31 Å. That is no close fit.", "energies": {"about": "The film's energy over that of its crystal under the same strain, for the area of its two faces, so it's their mean.", "surface_energy_J_per_m2": {"r²SCAN+rVV10": 1.929, "r²SCAN": 1.69, "PBEsol": 1.593, "LDA": 1.854, "one-shot HSE06": 1.596, "HSE06": 1.593, "spread_as_percent_of_the_main_value": 17}, "the_compound's_usual_phase": "monoclinic (P2₁/c)", "the_film's_energy_over_that_phase's_crystal_meV_per_cation": {"r²SCAN+rVV10": 654.5, "r²SCAN": 595.4, "PBEsol": 576.9, "LDA": 650.4, "one-shot HSE06": 591.5, "HSE06": 589.9}, "its_own_crystal's_part_of_that_meV_per_cation": {"r²SCAN+rVV10": 74.3, "r²SCAN": 87.0, "PBEsol": 98.0, "LDA": 93.0, "one-shot HSE06": 111.6, "HSE06": 110.8}}, "r²SCAN+rVV10_stress": {"about": "The film's stress beyond its crystal's, as the mean of its two faces. It's positive where a face would shrink, and x is along the cell's first axis.", "surface_stress_N_per_m": {"xx": 1.25, "yy": 6.58, "xy": -0.11}, "the_crystal's_own_GPa": {"xx": 4.46, "yy": 3.76, "xy": 0.04}}, "levels_eV": {"the_top's_vacuum_over_the_bottom's": {"r²SCAN+rVV10": 0.0, "r²SCAN": 0.0, "PBEsol": 0.0, "LDA": 0.0, "HSE06": 0.0}, "about_the_edges": "Against the vacuum beside each face. The film's own edges are its last filled and first empty levels, wherever in the film they lie. The crystal's edges are those of the bulk, placed by the mean potential at the middle layers' cations, so they leave out surface states and confinement.", "the_film's_own_edges": {"r²SCAN+rVV10": {"top": {"ionisation_energy": 6.22, "electron_affinity": 2.51}, "bottom": {"ionisation_energy": 6.22, "electron_affinity": 2.51}, "gap": 3.71}, "one-shot HSE06": {"top": {"ionisation_energy": 6.96, "electron_affinity": 2.05}, "bottom": {"ionisation_energy": 6.96, "electron_affinity": 2.05}, "gap": 4.91}, "HSE06": {"top": {"ionisation_energy": 6.91, "electron_affinity": 2.11}, "bottom": {"ionisation_energy": 6.91, "electron_affinity": 2.11}, "gap": 4.8}}, "the_crystal's_edges": {"r²SCAN+rVV10": {"top": {"ionisation_energy": 7.0, "electron_affinity": 2.43}, "bottom": {"ionisation_energy": 7.0, "electron_affinity": 2.43}, "gap": 4.57}, "one-shot HSE06": {"top": {"ionisation_energy": 7.7, "electron_affinity": 1.94}, "bottom": {"ionisation_energy": 7.7, "electron_affinity": 1.94}, "gap": 5.75}, "HSE06": {"top": {"ionisation_energy": 7.66, "electron_affinity": 2.01}, "bottom": {"ionisation_energy": 7.66, "electron_affinity": 2.01}, "gap": 5.65}}}, "r²SCAN+rVV10_structure": {"about": "Coordinations are Hoppe's effective ones, with their weighted bond lengths. An anion's charge is Bader's, with its hydrogens'. A face's anions are those down to 1.2 Å under its outer layer of cations.", "space_group_within_0.05_A": "P1", "its_cut_leaves_two_like_faces": true, "the_crystal": {"coordination": 6.3, "bond_A": 2.151, "bader_charge_e": 2.68, "anions": ["8 O on 4 cations at 2.25 Å, -1.34 e"]}, "layers_of_cations_from_the_top": {"coordination": [5.2, 6.2, 6.6, 6.3, 6.3, 6.7, 6.2, 5.2], "bond_A": [2.109, 2.146, 2.172, 2.153, 2.152, 2.176, 2.146, 2.116], "bader_charge_e": [2.6, 2.66, 2.68, 2.68, 2.68, 2.69, 2.66, 2.6]}, "spacings_between_them_A": [1.459, 1.984, 1.671, 1.893, 1.672, 1.98, 1.458], "their_changes_from_the_crystal's_percent": [-17.9, 11.6, -5.9, 6.5, -5.9, 11.5, -17.9], "each_face's_anions_and_any_foreign_ones_inside": {"top": ["2 O on 2 cations at 2.06 Å, -1.27 e", "2 O on 3 cations at 2.16 Å, -1.31 e"], "bottom": ["2 O on 2 cations at 2.07 Å, -1.28 e", "2 O on 3 cations at 2.16 Å, -1.31 e"]}, "cell_A": [[5.282, 0.0, 0.0], [0.0, 7.297, 0.0], [0.0, 0.0, 27.5]], "fractional_positions": {"O": "0.9005 0.5054 0.7458; 0.3336 0.0453 0.7354; 0.8630 0.9865 0.7242; 0.3406 0.4919 0.7208; 0.8155 0.2770 0.6658; 0.3281 0.7741 0.6636; 0.8232 0.7104 0.6628; 0.3152 0.2345 0.6562; 0.7064 0.0009 0.6034; 0.2276 0.5087 0.6018; 0.7331 0.4884 0.5909; 0.1886 0.0003 0.5877; 0.3091 0.2601 0.5344; 0.8087 0.7618 0.5330; 0.3083 0.7465 0.5319; 0.8045 0.2277 0.5312; 0.7020 0.5148 0.4676; 0.6859 0.9760 0.4675; 0.1954 0.4945 0.4667; 0.1906 0.0102 0.4659; 0.3128 0.7504 0.4119; 0.7679 0.2447 0.4088; 0.2758 0.2565 0.3976; 0.7967 0.7482 0.3963; 0.1824 0.9843 0.3427; 0.1802 0.5230 0.3373; 0.6822 0.4633 0.3363; 0.6848 0.0276 0.3344; 0.1604 0.2436 0.2788; 0.6445 0.7388 0.2752; 0.1766 0.7863 0.2649; 0.5999 0.2559 0.2542", "Zr": "0.0623 0.7281 0.7206; 0.0916 0.2607 0.7198; 0.5670 0.0063 0.6775; 0.5209 0.5026 0.6568; 0.0155 0.2507 0.5959; 0.0154 0.7561 0.5941; 0.5108 0.0002 0.5372; 0.5016 0.5062 0.5312; 0.9998 0.2514 0.4683; 0.9914 0.7565 0.4625; 0.4870 0.0009 0.4047; 0.4859 0.5063 0.4045; 0.9818 0.2518 0.3427; 0.9364 0.7547 0.3224; 0.4118 0.0105 0.2802; 0.4387 0.4810 0.2789"}}, "notes_on_the_results": {"doubts": ["Any faces with which it leaves its phase are passed over, so its faces needn't be those that it has at other thicknesses.", "No barrier towards the lower film was calculated, so this one may only rest on a shoulder on the way there."]}, "run_times": ["a crystal's r²SCAN+rVV10 relaxation in VASP, with steps from PET-MAD, 11 runs (12 to 24 atoms): 274 to 1,537 s each on 16 vCPUs (AMD EPYC, Intel Xeon).", "a search of the faces with the learned potential PET-MAD, 2 runs (48 atoms): 152 to 310 s each on 16 vCPUs (AMD EPYC, Intel Xeon).", "a film's r²SCAN+rVV10 relaxation in VASP, with steps from PET-MAD, 9 runs (48 atoms): 467 to 2,204 s each on 16 vCPUs (AMD EPYC, Intel Xeon).", "relaxations with the learned potential PET-MAD, 2 runs (48 atoms): 38 to 140 s each on 8 vCPUs (AMD EPYC, Intel Xeon).", "a film's single points in VASP, in r²SCAN+rVV10, r²SCAN, PBEsol and the LDA, with Bader's charges by critic2 (48 atoms): 665 s on 16 vCPUs (AMD EPYC).", "a film's one-shot HSE06 single point in VASP, after one in r²SCAN+rVV10 (48 atoms): 697 s on 16 vCPUs (AMD EPYC).", "a film's HSE06 single point in VASP, after one in r²SCAN+rVV10 (48 atoms): 8,361 s on 32 vCPUs (Intel Xeon).", "a crystal's single points in VASP, in r²SCAN+rVV10, r²SCAN, PBEsol and the LDA, with Bader's charges by critic2, 2 runs (12 atoms): 193 to 199 s each on 8 vCPUs (AMD EPYC).", "a crystal's one-shot HSE06 single point in VASP, after one in r²SCAN+rVV10, 4 runs (12 atoms): 183 to 250 s each on 8 vCPUs (AMD EPYC).", "a crystal's HSE06 single point in VASP, after one in r²SCAN+rVV10, 4 runs (12 atoms): 925 to 1,148 s each on 32 vCPUs (AMD EPYC).", "a crystal's single points in VASP, in r²SCAN+rVV10, r²SCAN, PBEsol and the LDA, with Bader's charges by critic2, 2 runs (12 atoms): 155 to 179 s each on 16 vCPUs (AMD EPYC).", "a crystal's r²SCAN+rVV10 relaxation in VASP, with steps from PET-MAD, 2 runs (12 atoms): 330 to 446 s each on 8 vCPUs (Intel Xeon)."]}